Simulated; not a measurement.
{"formula": "WO(P2O7)", "space_group": "Pnma", "property": "band gap", "method": {"name": "HSE06, without phonons or spin–orbit coupling, but for the values that name the coupling", "program": "dft", "known_error": "In our tests on 25 oxides of early transition metals to which it gave 2 to 4 eV, HSE06 missed the measured gap, mostly an edge of absorption, by 0.4 eV on average, and was usually too wide."}, "notes": ["The change that spin–orbit coupling makes to the gap is from HSE06 made self-consistent with it.", "The remaining notes are on the crystal's structure and ground state.", "A real form can lie above another if it is made at high pressure or temperature. DFT can also misrank two forms, as r²SCAN puts rutile above anatase, and hcp Co above bcc."], "structure": {"cell": {"a": 16.354, "b": 5.164, "c": 6.64}, "sites": [["W", "4c", 0.1254, 0.25, 0.1158], ["P", "4c", 0.3333, 0.25, 0.2854], ["P", "4c", 0.4254, 0.25, 0.9001], ["O", "4c", 0.0131, 0.25, 0.6371], ["O", "4c", 0.0243, 0.25, 0.0697], ["O", "4c", 0.2546, 0.25, 0.173], ["O", "4c", 0.4065, 0.25, 0.134], ["O", "8d", 0.1248, 0.5143, 0.318], ["O", "8d", 0.1556, 0.5104, 0.9171]], "relaxed_in": "r²SCAN+rVV10", "starting_structure": "a calculated one from the Materials Project"}, "values": {"band_gap_eV": 3.64, "gap_type": "direct", "valence_top_at": "Γ", "conduction_bottom_at": "Γ", "least_direct_gap_eV": 3.64, "band_gap_with_spin_orbit_eV": 3.62, "least_direct_gap_with_spin_orbit_eV": 3.62}, "ground_state": {"method": "r²SCAN+rVV10", "program": "dft", "energy_above_hull_meV_per_atom": 14, "band_gap_eV": 2.53, "band_gap_with_spin_orbit_eV": 2.51, "magnetic_order": "none"}, "notes_on_the_results": {"notes": ["The remaining notes are on the crystal's structure and ground state.", "The crystal lies 14 meV per atom above another structure of this formula, one from the Materials Project in space group C2/m."]}, "run_times": {"this_property": ["HSE06 single point with band energies (44 atoms, 18 k-points, bands at 6 k-points): 40 s on 32 vCPUs (AMD EPYC).", "HSE06 single point (44 atoms, 8 k-points): 25 s on 16 vCPUs (AMD EPYC).", "HSE06+SOC single point (44 atoms, 8 k-points): 1.8 min on 32 vCPUs (AMD EPYC).", "Together these used 85 vCPU-minutes."]}}